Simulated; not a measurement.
{"series": "Monolayers of CuInP₂S₆'s type, with Cu, Al and X", "what_changes": "the element X", "about": "These values are gathered from the members' own records, and the series may have further members that aren't given here. A pair of members is compared in the methods that have both. The methods disagree on it if two put it in opposite orders, each by more than any stated margin, and it's otherwise too close to tell if one is within that margin. Signs are counted likewise. A percentage is null where the mean size is within the margin. Agreement between methods doesn't show that they're right.", "quantities": [{"quantity": "the size of the polarisation, in pC/m", "methods_and_checks": ["Plane-wave PAW DFT in VASP, for free-standing layers with static nuclei, each in its method's own structure. Any values in HSE06 or the RPA are instead single points on the r²SCAN+rVV10 structures. Each layer's type of structure is assumed, and it may never have been made in that form. The cell is hexagonal, with 10 atoms. The polar shift is the height of the mobile ion (Cu or Ag) over the middle of the chalcogens' two planes. The barrier is the top of the path over the polar form, with that form's lattice held. Polarisations, energies and gaps weren't checked against measurements. r²SCAN+rVV10's polar displacements are 21% off those measured in bulk crystals."], "members": [{"member": "CuAlP₂Se₆", "note": "In r²SCAN+rVV10, r²SCAN, PBEsol and LDA another form lies lower. In LDA its path has a deeper well, and so a climb that is greater than the barrier. Its HSE06 values are at 600 eV and 6×6 k-points, which is finer than in most cases.", "r²SCAN+rVV10": 4.56, "r²SCAN": 4.75, "PBEsol": 4.08, "LDA": 3.99, "HSE06": 4.65}, {"member": "CuAlP₂S₆", "note": "In r²SCAN+rVV10, r²SCAN, PBEsol and LDA another form lies lower.", "r²SCAN+rVV10": 5.67, "r²SCAN": 5.87, "PBEsol": 5.29, "LDA": 5.22, "HSE06": 5.86}], "agreement": {"margin": 0.1, "all methods": {"on_each_member's_sign": {"agree": 2, "disagree": 0}, "on_each_pair's_order": {"agree": 1, "disagree": 0}}, "r²SCAN against r²SCAN+rVV10": {"on_each_member's_sign": {"agree": 2, "disagree": 0}, "on_each_pair's_order": {"agree": 1, "disagree": 0}, "mean_difference": 0.195, "mean_absolute_difference_as_percent_of_the_mean_size": 3.8, "mean_absolute_difference_in_changes_between_members_as_percent_of_their_mean_size": 0.9}, "PBEsol against r²SCAN+rVV10": {"on_each_member's_sign": {"agree": 2, "disagree": 0}, "on_each_pair's_order": {"agree": 1, "disagree": 0}, "mean_difference": -0.43, "mean_absolute_difference_as_percent_of_the_mean_size": 8.4, "mean_absolute_difference_in_changes_between_members_as_percent_of_their_mean_size": 9.0}, "LDA against r²SCAN+rVV10": {"on_each_member's_sign": {"agree": 2, "disagree": 0}, "on_each_pair's_order": {"agree": 1, "disagree": 0}, "mean_difference": -0.51, "mean_absolute_difference_as_percent_of_the_mean_size": 10.0, "mean_absolute_difference_in_changes_between_members_as_percent_of_their_mean_size": 10.8}, "HSE06 against r²SCAN+rVV10": {"on_each_member's_sign": {"agree": 2, "disagree": 0}, "on_each_pair's_order": {"agree": 1, "disagree": 0}, "mean_difference": 0.14, "mean_absolute_difference_as_percent_of_the_mean_size": 2.7, "mean_absolute_difference_in_changes_between_members_as_percent_of_their_mean_size": 9.0}}}, {"quantity": "the barrier to uniform reversal with the lattice held, in meV per cell", "methods_and_checks": ["Plane-wave PAW DFT in VASP, for free-standing layers with static nuclei, each in its method's own structure. Any values in HSE06 or the RPA are instead single points on the r²SCAN+rVV10 structures. Each layer's type of structure is assumed, and it may never have been made in that form. The cell is hexagonal, with 10 atoms. The polar shift is the height of the mobile ion (Cu or Ag) over the middle of the chalcogens' two planes. The barrier is the top of the path over the polar form, with that form's lattice held. Polarisations, energies and gaps weren't checked against measurements. r²SCAN+rVV10's polar displacements are 21% off those measured in bulk crystals."], "members": [{"member": "CuAlP₂Se₆", "note": "In r²SCAN+rVV10, r²SCAN, PBEsol and LDA another form lies lower. In LDA its path has a deeper well, and so a climb that is greater than the barrier. Its HSE06 values are at 600 eV and 6×6 k-points, which is finer than in most cases.", "r²SCAN+rVV10": 55.9, "r²SCAN": 102.32, "PBEsol": 6.68, "LDA": 1.43, "HSE06": 44.61}, {"member": "CuAlP₂S₆", "note": "In r²SCAN+rVV10, r²SCAN, PBEsol and LDA another form lies lower.", "r²SCAN+rVV10": 166.35, "r²SCAN": 213.83, "PBEsol": 135.27, "LDA": 121.73, "HSE06": 146.66}], "agreement": {"margin": 0.5, "all methods": {"on_each_member's_sign": {"agree": 2, "disagree": 0}, "on_each_pair's_order": {"agree": 1, "disagree": 0}}, "r²SCAN against r²SCAN+rVV10": {"on_each_member's_sign": {"agree": 2, "disagree": 0}, "on_each_pair's_order": {"agree": 1, "disagree": 0}, "mean_difference": 47.0, "mean_absolute_difference_as_percent_of_the_mean_size": 42.2, "mean_absolute_difference_in_changes_between_members_as_percent_of_their_mean_size": 1.0}, "PBEsol against r²SCAN+rVV10": {"on_each_member's_sign": {"agree": 2, "disagree": 0}, "on_each_pair's_order": {"agree": 1, "disagree": 0}, "mean_difference": -40.1, "mean_absolute_difference_as_percent_of_the_mean_size": 36.1, "mean_absolute_difference_in_changes_between_members_as_percent_of_their_mean_size": 16.4}, "LDA against r²SCAN+rVV10": {"on_each_member's_sign": {"agree": 2, "disagree": 0}, "on_each_pair's_order": {"agree": 1, "disagree": 0}, "mean_difference": -49.5, "mean_absolute_difference_as_percent_of_the_mean_size": 44.6, "mean_absolute_difference_in_changes_between_members_as_percent_of_their_mean_size": 8.9}, "HSE06 against r²SCAN+rVV10": {"on_each_member's_sign": {"agree": 2, "disagree": 0}, "on_each_pair's_order": {"agree": 1, "disagree": 0}, "mean_difference": -15.5, "mean_absolute_difference_as_percent_of_the_mean_size": 13.9, "mean_absolute_difference_in_changes_between_members_as_percent_of_their_mean_size": 7.6}}}, {"quantity": "the energy with no polar shift over the polar form's, on that form's lattice, in meV per cell", "methods_and_checks": ["Plane-wave PAW DFT in VASP, for free-standing layers with static nuclei, each in its method's own structure. Any values in HSE06 or the RPA are instead single points on the r²SCAN+rVV10 structures. Each layer's type of structure is assumed, and it may never have been made in that form. The cell is hexagonal, with 10 atoms. The polar shift is the height of the mobile ion (Cu or Ag) over the middle of the chalcogens' two planes. The barrier is the top of the path over the polar form, with that form's lattice held. Polarisations, energies and gaps weren't checked against measurements. r²SCAN+rVV10's polar displacements are 21% off those measured in bulk crystals."], "members": [{"member": "CuAlP₂Se₆", "note": "In r²SCAN+rVV10, r²SCAN, PBEsol and LDA another form lies lower. In LDA its path has a deeper well, and so a climb that is greater than the barrier. Its HSE06 values are at 600 eV and 6×6 k-points, which is finer than in most cases.", "r²SCAN+rVV10": 60.16, "r²SCAN": 113.18, "PBEsol": 0.73, "LDA": -21.69, "HSE06": 40.34}, {"member": "CuAlP₂S₆", "note": "In r²SCAN+rVV10, r²SCAN, PBEsol and LDA another form lies lower.", "r²SCAN+rVV10": 169.1, "r²SCAN": 220.62, "PBEsol": 139.04, "LDA": 121.73, "HSE06": 143.46}], "agreement": {"margin": 0.5, "all methods": {"on_each_member's_sign": {"agree": 1, "disagree": 1}, "on_each_pair's_order": {"agree": 1, "disagree": 0}}, "r²SCAN against r²SCAN+rVV10": {"on_each_member's_sign": {"agree": 2, "disagree": 0}, "on_each_pair's_order": {"agree": 1, "disagree": 0}, "mean_difference": 52.3, "mean_absolute_difference_as_percent_of_the_mean_size": 45.6, "mean_absolute_difference_in_changes_between_members_as_percent_of_their_mean_size": 1.4}, "PBEsol against r²SCAN+rVV10": {"on_each_member's_sign": {"agree": 2, "disagree": 0}, "on_each_pair's_order": {"agree": 1, "disagree": 0}, "mean_difference": -44.7, "mean_absolute_difference_as_percent_of_the_mean_size": 39.0, "mean_absolute_difference_in_changes_between_members_as_percent_of_their_mean_size": 27.0}, "LDA against r²SCAN+rVV10": {"on_each_member's_sign": {"agree": 1, "disagree": 1}, "on_each_pair's_order": {"agree": 1, "disagree": 0}, "mean_difference": -64.6, "mean_absolute_difference_as_percent_of_the_mean_size": 56.4, "mean_absolute_difference_in_changes_between_members_as_percent_of_their_mean_size": 31.7}, "HSE06 against r²SCAN+rVV10": {"on_each_member's_sign": {"agree": 2, "disagree": 0}, "on_each_pair's_order": {"agree": 1, "disagree": 0}, "mean_difference": -22.7, "mean_absolute_difference_as_percent_of_the_mean_size": 19.8, "mean_absolute_difference_in_changes_between_members_as_percent_of_their_mean_size": 5.3}}}, {"quantity": "the polar shift, in Å", "methods_and_checks": ["Plane-wave PAW DFT in VASP, for free-standing layers with static nuclei, each in its method's own structure. Any values in HSE06 or the RPA are instead single points on the r²SCAN+rVV10 structures. Each layer's type of structure is assumed, and it may never have been made in that form. The cell is hexagonal, with 10 atoms. The polar shift is the height of the mobile ion (Cu or Ag) over the middle of the chalcogens' two planes. The barrier is the top of the path over the polar form, with that form's lattice held. Polarisations, energies and gaps weren't checked against measurements. r²SCAN+rVV10's polar displacements are 21% off those measured in bulk crystals."], "members": [{"member": "CuAlP₂Se₆", "note": "In r²SCAN+rVV10, r²SCAN, PBEsol and LDA another form lies lower. In LDA its path has a deeper well, and so a climb that is greater than the barrier. Its HSE06 values are at 600 eV and 6×6 k-points, which is finer than in most cases.", "r²SCAN+rVV10": 1.172, "r²SCAN": 1.237, "PBEsol": 1.08, "LDA": 1.062}, {"member": "CuAlP₂S₆", "note": "In r²SCAN+rVV10, r²SCAN, PBEsol and LDA another form lies lower.", "r²SCAN+rVV10": 1.255, "r²SCAN": 1.299, "PBEsol": 1.249, "LDA": 1.249}], "agreement": {"margin": 0.01, "all methods": {"on_each_member's_sign": {"agree": 2, "disagree": 0}, "on_each_pair's_order": {"agree": 1, "disagree": 0}}, "r²SCAN against r²SCAN+rVV10": {"on_each_member's_sign": {"agree": 2, "disagree": 0}, "on_each_pair's_order": {"agree": 1, "disagree": 0}, "mean_difference": 0.0545, "mean_absolute_difference_as_percent_of_the_mean_size": 4.5, "mean_absolute_difference_in_changes_between_members_as_percent_of_their_mean_size": 25.3}, "PBEsol against r²SCAN+rVV10": {"on_each_member's_sign": {"agree": 2, "disagree": 0}, "on_each_pair's_order": {"agree": 1, "disagree": 0}, "mean_difference": -0.049, "mean_absolute_difference_as_percent_of_the_mean_size": 4.0, "mean_absolute_difference_in_changes_between_members_as_percent_of_their_mean_size": 103.6}, "LDA against r²SCAN+rVV10": {"on_each_member's_sign": {"agree": 2, "disagree": 0}, "on_each_pair's_order": {"agree": 1, "disagree": 0}, "mean_difference": -0.058, "mean_absolute_difference_as_percent_of_the_mean_size": 4.8, "mean_absolute_difference_in_changes_between_members_as_percent_of_their_mean_size": 125.3}}}, {"quantity": "the gap, in eV", "methods_and_checks": ["Plane-wave PAW DFT in VASP, for free-standing layers with static nuclei, each in its method's own structure. Any values in HSE06 or the RPA are instead single points on the r²SCAN+rVV10 structures. Each layer's type of structure is assumed, and it may never have been made in that form. The cell is hexagonal, with 10 atoms. The polar shift is the height of the mobile ion (Cu or Ag) over the middle of the chalcogens' two planes. The barrier is the top of the path over the polar form, with that form's lattice held. Polarisations, energies and gaps weren't checked against measurements. r²SCAN+rVV10's polar displacements are 21% off those measured in bulk crystals."], "members": [{"member": "CuAlP₂Se₆", "note": "In r²SCAN+rVV10, r²SCAN, PBEsol and LDA another form lies lower. In LDA its path has a deeper well, and so a climb that is greater than the barrier. Its HSE06 values are at 600 eV and 6×6 k-points, which is finer than in most cases.", "r²SCAN+rVV10": 1.777, "r²SCAN": 1.736, "PBEsol": 1.395, "PBEsol with spin–orbit coupling": 1.353, "LDA": 1.451, "HSE06": 2.405}, {"member": "CuAlP₂S₆", "note": "In r²SCAN+rVV10, r²SCAN, PBEsol and LDA another form lies lower.", "r²SCAN+rVV10": 2.65, "r²SCAN": 2.614, "PBEsol": 2.214, "PBEsol with spin–orbit coupling": 2.21, "LDA": 2.283, "HSE06": 3.375}], "agreement": {"margin": 0.02, "all methods": {"on_each_member's_sign": {"agree": 2, "disagree": 0}, "on_each_pair's_order": {"agree": 1, "disagree": 0}}, "r²SCAN against r²SCAN+rVV10": {"on_each_member's_sign": {"agree": 2, "disagree": 0}, "on_each_pair's_order": {"agree": 1, "disagree": 0}, "mean_difference": -0.0385, "mean_absolute_difference_as_percent_of_the_mean_size": 1.7, "mean_absolute_difference_in_changes_between_members_as_percent_of_their_mean_size": 0.6}, "PBEsol against r²SCAN+rVV10": {"on_each_member's_sign": {"agree": 2, "disagree": 0}, "on_each_pair's_order": {"agree": 1, "disagree": 0}, "mean_difference": -0.409, "mean_absolute_difference_as_percent_of_the_mean_size": 18.5, "mean_absolute_difference_in_changes_between_members_as_percent_of_their_mean_size": 6.2}, "PBEsol with spin–orbit coupling against r²SCAN+rVV10": {"on_each_member's_sign": {"agree": 2, "disagree": 0}, "on_each_pair's_order": {"agree": 1, "disagree": 0}, "mean_difference": -0.432, "mean_absolute_difference_as_percent_of_the_mean_size": 19.5, "mean_absolute_difference_in_changes_between_members_as_percent_of_their_mean_size": 1.8}, "LDA against r²SCAN+rVV10": {"on_each_member's_sign": {"agree": 2, "disagree": 0}, "on_each_pair's_order": {"agree": 1, "disagree": 0}, "mean_difference": -0.346, "mean_absolute_difference_as_percent_of_the_mean_size": 15.7, "mean_absolute_difference_in_changes_between_members_as_percent_of_their_mean_size": 4.7}, "HSE06 against r²SCAN+rVV10": {"on_each_member's_sign": {"agree": 2, "disagree": 0}, "on_each_pair's_order": {"agree": 1, "disagree": 0}, "mean_difference": 0.676, "mean_absolute_difference_as_percent_of_the_mean_size": 30.6, "mean_absolute_difference_in_changes_between_members_as_percent_of_their_mean_size": 11.1}}}]}